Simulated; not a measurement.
{"formula": "YMnNiC2", "space_group": "I-4m2", "property": "optical response and colour of a metal", "method": {"name": "r²SCAN", "program": "dft", "known_error": "In our tests on 21 metals, its reflectance near 633 nm missed the measured one by 4 percentage points in the median, but by 19 to 28 in copper, TiN and AuAl₂, and in an earlier test by 38 in VN."}, "notes": ["The spectrum is that of independent particles, without local fields or spin–orbit coupling. The free electrons' damping isn't calculated, but taken as 0.1 eV. The transitions between bands are smeared by 0.1 eV, and their lifetimes, which would smooth peaks and dips, are left out.", "A reflectance is a flat surface's at normal incidence, and the colour is that of its mirror reflection in daylight. They and ε are means over polarisations. The film is free-standing and has that mean ε, and the sunlight is AM1.5G. The sphere is far smaller than the wavelength, and a value for a range is a mean over photon energy. The dip is the lowest clear local minimum from 390 to 750 nm, and its place is only rough.", "The lowest plasmon is taken as the first energy at which ε₁ rises through zero with an ε₂ under 2, or under 5 if that zero is sharp. The strongest peak of energy loss can lie far higher. Over 8 eV ε₁ often grazes zero, so the plasmon can be many eV wide, and another zero could have counted. Its energy hasn't been tested against measurement."], "values": {"unscreened_plasma_energy_of_free_electrons_eV": 3.95, "polarisation_of_plasmon_and_onset": "none, as they are those of the mean ε", "lowest_plasmon_eV": 13.33, "interband_onset_eV": null, "reflectance_percent": {"450 nm": 44, "550 nm": 51, "633 nm": 48, "650 nm": 49}, "permittivity_at_633_nm": {"ε1": 3.2, "ε2": 18}, "dip_in_reflectance": {"wavelength_nm": 600, "reflectance_percent": 47}, "interband_ε2": {"0.5 eV": 27, "0.75 eV": 23, "1 eV": 23, "1.25 eV": 23, "1.5 eV": 20, "2 eV": 17, "3 eV": 8.2, "5 eV": 9.1}, "colour_CIELAB": {"L*": 76, "a*": -8, "b*": 6, "C*": 10}, "sunlight_absorbed_by_an_opaque_piece_percent": 48, "daylight_through_a_10_nm_film_percent": 24, "width_of_hyperbolic_range_eV": 0.0, "absorption_of_a_small_sphere_in_water_um2_per_um3": {"400 to 700 nm": 19, "700 to 1350 nm": 6.3}, "mean_interband_ε2_from_800_to_2500_nm": 24}, "structure": {"cell": {"a": 3.374, "c": 9.964}, "sites": [["Y", "2a", 0, 0, 0], ["Mn", "2c", 0, 0.5, 0.25], ["Ni", "2d", 0, 0.5, 0.75], ["C", "4e", 0, 0, 0.3486]], "relaxed_in": "r²SCAN", "starting_structure": "a guess, made by putting other elements into a known structure and scaling its cell"}, "ground_state": {"method": "r²SCAN", "program": "dft", "energy_above_hull_meV_per_atom": 255, "magnetic_order": "none"}, "notes_on_the_results": {"notes": ["The free electrons' plasma energy is 3.95 eV (4.0 across c and 3.9 along c). The mean ε₁ first rises through zero at 0.84 eV, but with an ε₂ of 24 that is too damped to count as a plasmon. The lowest zero that is sharp, or has little loss, is the plasmon at 13.33 eV.", "Up to 8 eV, the mean ε₂ of the transitions between bands has local peaks of 28 at 0.6 eV and 9.7 at 6.2 eV. It is already over 1 at 0.3 eV, the lowest energy that is looked at, so no onset is given. A clear window, in which it stays under 1 just above the plasmon, is looked for only where the plasmon lies under 5 eV.", "At 633 nm, by axis, ε is 3.9 + 21i across c and 1.9 + 10i along c. Depending on the polarisation, it reflects 52% across c and 40% along c, a contrast of 12 points.", "Between 0.5 and 5 eV, a small sphere of it in water absorbs with its most prominent peak at 2.86 eV, where its cross-section for each volume is 30 μm² per μm³ and ε is −0.49 + 9.0i for the polarisation that absorbs most. By 5 eV that cross-section has risen further, to 42. The sphere's plasmon needs ε₁ near −3.5 and a small ε₂.", "From 5.25 eV to 6.30 eV, ε₁ is negative for one polarisation and positive for another, and that is the widest of several such stretches. But to count as hyperbolic it has to be larger in size than ε₂ in both, and no such range is 0.05 eV wide. Within that stretch it comes nearest at 6.00 eV, where ε is −1.2 + 7.1i across c and 4.3 + 12i along c."]}, "run_times": {"this_property": ["r²SCAN single point with independent-particle optics (5 atoms, 972 k-points, 486-point k-mesh for the optics, 63 bands, k·p interpolation between the k-points): 39 s on 4 vCPUs (AMD EPYC)."]}}